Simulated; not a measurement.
{"material": "amorphous SiO₂/largely crystalline HfO₂ with an oxide layer of 50% Al and 50% Mg", "family": "dipole layers between amorphous silica and largely crystalline hafnia", "design": {"dopant": "Al", "codopant": "Mg", "share": 50}, "added_cations_1e14_per_cm2": {"Al": 3.63, "Mg": 3.63}, "method": "Learned potentials made this structure. NEP89 quenched the two films, and PET-MAD relaxed them, and then, with every mass set to 25 u, melted the middle of the stack at 5000 K, held it at 3200 K for 4.5 ps, cooled it to 1400 K in 9 ps and then to 100 K, and relaxed it. r²SCAN at 500 eV (PAW, Γ point, dipole correction) then relaxed it for up to 12 steps, towards 0.12 eV/Å. Atoms tagged 0 stayed where the potentials put them, and those tagged 2 moved as one body. The undoped stacks' and crystalline oxides' values were calculated beforehand in the DFT code, with the same PAW files. A threshold shift is the vacuum step of a blank, which is the same stack with a layer of HfO₂, less this stack's.", "check_against_measurements": "This method missed its check: for six elements, differences between mean shifts were 0.32 V off, where 0.25 was allowed and predicting no change gives 0.44. That supports a large change's direction, and not its size. The other quantities are unchecked. Measured with Al alone, in other stacks: +40 mV for each 10¹⁴/cm² (Suarez-Segovia et al., IEEE Electron Device Letters), and +0.12 V for 0.56 nm of its oxide (Zheng et al., IEEE Transactions on Electron Devices, 2022).", "limits": "There is no silicon channel, gate metal or fixed charge, and the layer was put at the interface by hand. The potentials have no explicit long-range electrostatics. PET-MAD's energies favour large dipoles more than r²SCAN's do, so it probably exaggerates differences between layers. The slab's free faces can set its gap. The melt's height is fixed by an assumed volume for each oxide, which the added thickness mostly repeats.", "note": "This is one small glass. Its step scatters from glass to glass by 0.6 to 1.2 V, depending on the layer, so only the mean of many is a prediction. A state's shares are as the DFT code divides it among the atoms, and another division would give other shares.", "zero_of_the_shifts": "The blank only adds HfO₂ to HfO₂, which should shift nothing, yet its vacuum step lies 0.26 ± 0.05 V from that of the stack with no layer, for an unknown cause. So the zero of these shifts is unsure by about that much, and those from the blank were mostly more negative than the measured ones.", "threshold_shift_of_all_cells_V": {"mean": -0.264, "standard_error": 0.083, "cells": 128, "mean_from_the_stack_with_no_layer": 0.0}, "r2SCAN": {"vacuum_step_hafnia_less_silica_eV": -0.554, "slab_gap_eV": 4.363, "highest_filled_state_shares": {"O": 0.95, "Si": 0.01, "Hf": 0.04, "Mg": 0.0, "Al": 0.0}, "lowest_empty_state_shares": {"O": 0.55, "Si": 0.06, "Hf": 0.33, "Mg": 0.04, "Al": 0.02}, "threshold_shift_V": -1.287, "largest_force_left_eV_per_angstrom": 0.094, "dopants": {"Al": {"effective_coordination_number": 4.11, "oxygen_bond_angstrom": 1.804, "share_of_its_oxygens_on_Si": 0.67, "share_of_its_oxygens_on_Hf": 0.44}, "Mg": {"effective_coordination_number": 3.79, "oxygen_bond_angstrom": 1.969, "share_of_its_oxygens_on_Si": 0.82, "share_of_its_oxygens_on_Hf": 0.27}}, "Si_O_Si_bridges": 36, "oxygens_on_one_Si": 24, "O_O_bonds": 0}, "structure_from_the_learned_potentials": {"cell_angstrom": [10.5, 10.5, 28.0], "elements": "O Si O Si O O Si Si O Si O Si O O O O Si O O O O Si Si O O O Si O O O O O Si O O O O Si O O O O Si O O Si Si Si O O O Si O O Si O O O O O O Si Si O O O O O Si Si Si Si O Hf O O Hf O O O Hf Hf O O O Hf O Hf O Hf O O Hf O O O O Hf O O O O O Hf Hf O O Hf Hf O O Hf Hf O Hf O O Hf O O O O O O O O Hf O Hf O Hf O O O O O O Hf O O O Hf Hf Hf O Mg O O Mg O O Al Al Al Mg O Mg O Al O O O", "tags": "001110000111110001010111100110010101011101101011111100110110000000000011112222222112121111212222121111112121222222222121111222211122121211112111111111111111111111", "positions_angstrom": [[10.264, 2.8, 5.346], [2.263, 7.018, 6.89], [4.78, 3.778, 10.299], [7.979, 1.995, 10.874], [6.428, 5.702, 9.764], [3.798, 2.827, 8.135], [10.419, 5.594, 7.385], [8.931, 3.667, 5.854], [3.517, 6.931, 5.887], [3.473, 3.957, 13.436], [5.928, 9.738, 10.632], [3.705, 2.727, 9.759], [0.052, 4.662, 11.869], [1.572, 6.148, 10.716], [2.628, 7.058, 8.47], [5.298, 7.05, 7.711], [6.586, 6.3, 8.303], [8.001, 0.927, 12.057], [7.691, 7.498, 8.368], [9.244, 6.533, 10.511], [1.378, 5.684, 6.707], [0.076, 0.106, 12.599], [6.928, 3.193, 17.5], [4.218, 1.162, 9.934], [0.293, 0.264, 11.001], [4.754, 1.205, 6.193], [3.985, 2.627, 6.53], [6.776, 1.648, 9.756], [9.408, 9.542, 13.113], [5.816, 10.239, 8.164], [1.142, 0.468, 5.976], [0.764, 7.423, 18.998], [9.658, 3.0, 8.416], [5.758, 10.046, 16.656], [2.437, 2.69, 5.982], [2.255, 3.09, 10.347], [10.167, 6.987, 8.162], [8.612, 4.807, 15.763], [3.956, 7.6, 10.919], [4.376, 2.623, 13.163], [7.506, 3.908, 5.068], [1.595, 8.629, 10.439], [5.645, 0.431, 9.634], [3.308, 9.922, 7.286], [9.201, 2.298, 9.79], [5.055, 7.336, 6.123], [0.48, 9.64, 9.847], [9.071, 7.52, 9.216], [5.735, 0.798, 14.306], [7.587, 3.488, 11.335], [9.491, 9.005, 9.668], [4.221, 1.054, 13.595], [1.452, 8.335, 6.382], [1.031, 9.946, 8.382], [2.545, 7.378, 10.09], [4.043, 10.414, 12.506], [5.306, 8.948, 5.9], [3.14, 0.963, 14.772], [3.46, 4.997, 12.169], [5.923, 6.235, 5.258], [10.247, 4.506, 8.568], [1.723, 9.815, 6.96], [6.281, 4.722, 5.829], [6.855, 5.044, 7.318], [4.933, 3.802, 5.901], [8.547, 2.899, 7.237], [9.44, 5.187, 6.164], [0.447, 2.175, 7.83], [0.943, 2.064, 6.261], [4.836, 10.209, 6.858], [6.265, 0.868, 15.874], [0.035, 6.247, 11.499], [0.15, 2.095, 18.591], [7.522, 10.042, 13.583], [0.646, 6.198, 22.869], [0.64, 8.639, 22.93], [9.395, 2.251, 22.507], [2.391, 6.247, 20.91], [4.141, 6.196, 22.867], [2.392, 0.999, 20.926], [2.391, 7.493, 22.499], [6.324, 7.058, 14.493], [9.29, 7.922, 17.571], [9.392, 8.972, 21.117], [8.396, 10.451, 18.42], [5.894, 2.251, 22.508], [3.859, 10.257, 19.019], [5.841, 6.078, 18.825], [7.656, 8.512, 15.007], [2.512, 6.344, 18.853], [5.889, 6.251, 20.909], [7.771, 2.628, 18.759], [0.644, 4.834, 21.392], [2.392, 3.717, 21.11], [7.643, 8.64, 22.932], [0.643, 3.396, 22.926], [6.024, 4.501, 17.67], [9.392, 7.495, 22.5], [7.765, 5.572, 19.275], [1.564, 7.22, 14.651], [4.079, 5.06, 19.344], [1.921, 3.512, 13.222], [1.857, 0.117, 17.036], [1.245, 0.694, 15.168], [4.142, 10.086, 21.408], [0.718, 10.108, 19.275], [9.395, 6.247, 20.913], [7.779, 9.157, 17.032], [7.644, 10.087, 21.41], [5.894, 3.722, 21.113], [7.644, 0.954, 22.885], [2.393, 2.249, 22.508], [0.642, 10.086, 21.409], [9.396, 3.717, 21.108], [7.646, 4.834, 21.389], [0.646, 0.952, 22.885], [4.14, 8.638, 22.928], [2.201, 1.032, 18.817], [4.144, 0.952, 22.884], [9.154, 4.538, 14.256], [2.624, 2.75, 18.04], [6.395, 7.952, 17.915], [9.774, 5.12, 16.924], [5.894, 8.976, 21.12], [7.646, 3.396, 22.923], [5.893, 1.003, 20.926], [5.892, 7.494, 22.499], [10.5, 1.448, 13.481], [4.41, 8.881, 17.676], [0.717, 2.605, 15.738], [4.142, 4.833, 21.391], [2.391, 8.972, 21.117], [3.79, 4.797, 14.757], [9.393, 0.998, 20.927], [0.143, 9.373, 15.618], [7.641, 6.199, 22.863], [5.913, 2.097, 16.8], [0.965, 3.604, 17.489], [0.658, 4.909, 19.224], [2.551, 7.983, 17.226], [4.142, 3.394, 22.924], [9.594, 6.22, 18.722], [2.957, 6.414, 15.606], [0.692, 8.935, 17.619], [6.396, 5.862, 12.891], [8.038, 4.809, 12.642], [6.063, 8.657, 13.048], [4.23, 7.468, 19.03], [5.117, 5.585, 11.302], [2.183, 5.338, 17.105], [7.809, 0.451, 15.521], [1.847, 4.3, 11.532], [4.842, 9.042, 11.773], [9.066, 1.469, 19.07], [6.525, 3.756, 9.645], [1.308, 9.835, 13.373], [0.147, 3.354, 13.91], [4.704, 7.442, 15.672], [0.404, 8.378, 14.009], [7.493, 5.959, 15.665], [10.438, 7.254, 12.696], [7.99, 3.411, 16.277]]}, "structure_after_r2SCAN": {"cell_angstrom": [10.5, 10.5, 28.0], "elements": "O Si O Si O O Si Si O Si O Si O O O O Si O O O O Si Si O O O Si O O O O O Si O O O O Si O O O O Si O O Si Si Si O O O Si O O Si O O O O O O Si Si O O O O O Si Si Si Si O Hf O O Hf O O O Hf Hf O O O Hf O Hf O Hf O O Hf O O O O Hf O O O O O Hf Hf O O Hf Hf O O Hf Hf O Hf O O Hf O O O O O O O O Hf O Hf O Hf O O O O O O Hf O O O Hf Hf Hf O Mg O O Mg O O Al Al Al Mg O Mg O Al O O O", "tags": "001110000111110001010111100110010101011101101011111100110110000000000011112222222112121111212222121111112121222222222121111222211122121211112111111111111111111111", "positions_angstrom": [[10.264, 2.8, 5.346], [2.263, 7.018, 6.89], [4.778, 3.689, 10.311], [7.971, 1.907, 10.843], [6.392, 5.665, 9.745], [3.798, 2.827, 8.135], [10.419, 5.594, 7.385], [8.931, 3.667, 5.854], [3.517, 6.931, 5.887], [3.398, 3.755, 13.346], [5.889, 9.67, 10.644], [3.692, 2.66, 9.748], [-0.023, 4.507, 11.719], [1.512, 6.065, 10.678], [2.628, 7.058, 8.47], [5.298, 7.05, 7.711], [6.586, 6.3, 8.303], [7.978, 0.809, 11.996], [7.691, 7.498, 8.368], [9.196, 6.475, 10.453], [1.378, 5.684, 6.707], [0.014, -0.106, 12.556], [6.877, 2.831, 17.364], [4.193, 1.095, 9.912], [0.308, 0.206, 10.994], [4.754, 1.205, 6.193], [3.985, 2.627, 6.53], [6.758, 1.581, 9.74], [9.326, 9.318, 12.944], [5.816, 10.239, 8.164], [1.142, 0.468, 5.976], [0.711, 7.032, 18.872], [9.658, 3.0, 8.416], [5.712, 9.687, 16.486], [2.437, 2.69, 5.982], [2.225, 2.997, 10.292], [10.167, 6.987, 8.162], [8.525, 4.496, 15.668], [3.9, 7.471, 10.898], [4.268, 2.41, 13.028], [7.506, 3.908, 5.068], [1.542, 8.548, 10.43], [5.625, 0.376, 9.647], [3.308, 9.922, 7.286], [9.19, 2.245, 9.757], [5.055, 7.336, 6.123], [0.473, 9.6, 9.829], [9.063, 7.508, 9.206], [5.632, 0.567, 14.189], [7.571, 3.395, 11.3], [9.475, 8.989, 9.661], [4.117, 0.855, 13.504], [1.452, 8.335, 6.382], [1.031, 9.946, 8.382], [2.485, 7.297, 10.084], [3.899, 10.219, 12.416], [5.306, 8.948, 5.9], [3.041, 0.783, 14.684], [3.374, 4.849, 12.121], [5.923, 6.235, 5.258], [10.247, 4.506, 8.568], [1.723, 9.815, 6.96], [6.281, 4.722, 5.829], [6.855, 5.044, 7.318], [4.933, 3.802, 5.901], [8.547, 2.899, 7.237], [9.44, 5.187, 6.164], [0.447, 2.175, 7.83], [0.943, 2.064, 6.261], [4.836, 10.209, 6.858], [6.186, 0.544, 15.749], [-0.036, 6.098, 11.425], [0.127, 1.703, 18.485], [7.453, 9.818, 13.44], [0.595, 5.775, 22.727], [0.59, 8.217, 22.788], [9.345, 1.829, 22.366], [2.341, 5.824, 20.768], [4.091, 5.774, 22.725], [2.342, 0.576, 20.784], [2.341, 7.07, 22.357], [6.255, 6.824, 14.419], [9.223, 7.542, 17.467], [9.341, 8.549, 20.975], [8.369, 10.09, 18.257], [5.844, 1.829, 22.366], [3.831, 9.862, 18.891], [5.796, 5.709, 18.684], [7.652, 8.225, 14.828], [2.483, 5.98, 18.732], [5.839, 5.828, 20.767], [7.761, 2.269, 18.596], [0.594, 4.411, 21.25], [2.342, 3.294, 20.969], [7.593, 8.217, 22.79], [0.592, 2.973, 22.784], [5.977, 4.14, 17.532], [9.342, 7.072, 22.358], [7.708, 5.192, 19.139], [1.459, 6.975, 14.606], [4.03, 4.679, 19.194], [1.828, 3.353, 13.153], [1.864, -0.309, 16.911], [1.176, 0.397, 15.125], [4.092, 9.663, 21.266], [0.675, 9.715, 19.136], [9.345, 5.824, 20.771], [7.764, 8.805, 16.875], [7.593, 9.665, 21.268], [5.844, 3.299, 20.971], [7.594, 0.531, 22.743], [2.343, 1.826, 22.366], [0.592, 9.663, 21.267], [9.346, 3.295, 20.967], [7.596, 4.411, 21.248], [0.596, 0.53, 22.743], [4.09, 8.215, 22.786], [2.183, 0.632, 18.686], [4.093, 0.529, 22.742], [9.127, 4.282, 14.179], [2.6, 2.354, 17.916], [6.362, 7.594, 17.745], [9.688, 4.755, 16.825], [5.843, 8.553, 20.979], [7.596, 2.974, 22.781], [5.843, 0.58, 20.784], [5.842, 7.071, 22.357], [10.421, 1.192, 13.478], [4.386, 8.502, 17.522], [0.652, 2.285, 15.676], [4.092, 4.41, 21.249], [2.341, 8.549, 20.975], [3.765, 4.556, 14.674], [9.343, 0.576, 20.785], [-0.03, 9.094, 15.556], [7.59, 5.776, 22.721], [5.839, 1.729, 16.724], [0.951, 3.239, 17.424], [0.6, 4.521, 19.101], [2.5, 7.609, 17.135], [4.092, 2.972, 22.782], [9.533, 5.842, 18.603], [2.863, 6.14, 15.519], [0.632, 8.545, 17.513], [6.344, 5.672, 12.823], [8.015, 4.669, 12.622], [5.963, 8.445, 12.976], [4.2, 7.098, 18.891], [5.046, 5.48, 11.268], [2.116, 4.986, 16.976], [7.729, 0.162, 15.361], [1.762, 4.166, 11.486], [4.774, 8.891, 11.717], [9.033, 1.09, 18.938], [6.516, 3.712, 9.638], [1.214, 9.572, 13.34], [0.094, 3.065, 13.903], [4.606, 7.191, 15.567], [0.281, 8.127, 13.974], [7.42, 5.669, 15.558], [10.3, 6.997, 12.696], [7.88, 3.08, 16.095]]}, "run_times": ["melt and quench of 2 cells with the learned potential PET-MAD, 64 runs (162 atoms): 2,383 to 5,736 s each on 4 vCPUs (AMD EPYC, Intel Xeon).", "r²SCAN relaxation, 128 runs (162 atoms): 90 to 1,083 s each on 16 vCPUs (AMD EPYC, Intel Xeon).", "HSE06 single point, 4 runs (162 atoms): 473 to 665 s each on 16 vCPUs (AMD EPYC, Intel Xeon)."]}